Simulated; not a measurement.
{"formula": "TaO(AsO4)", "space_group": "P4/n", "property": "Seebeck coefficient against doping and temperature", "of": {"carriers": "electrons"}, "method": {"name": "Boltzmann equation at a constant relaxation time, on r²SCAN's bands with spin–orbit coupling", "program": "The DFT code and BoltzTraP2 26.3.1", "known_error": "In our only tests with gaps over 1 eV in r²SCAN, on three oxides and TiCoSb, whose gaps reach 2.2 eV, it fell short of all 14 measured coefficients, typically by a third."}, "notes": ["BoltzTraP2 interpolated the bands from 140 k-points that symmetry leaves distinct, and misses further points near the edges by about 1 meV.", "Each mass is that of one parabolic band with as many electrons and the same conductivity or Seebeck coefficient.", "The values without an axis are for grains of all orientations side by side.", "While one sign of carrier conducts, the coefficient depends on how the relaxation time changes with energy, and not on its length. The second set of values has scattering in proportion to the density of states, which in doped crystals missed measurements by more, nearly always falling short, and sometimes had the wrong sign.", "Doping only moves the Fermi level in the static crystal's bands, which is crude at 10²¹ per cm³. Phonon drag and polarons are left out, and whether the crystal can be so doped or so heated isn't calculated.", "The remaining notes are on the crystal's structure and ground state.", "In a wide-gap oxide of Ti, V, Nb, Ta, Mo or W, the gap in r²SCAN is typically 0 to 15% below the measured edge of absorption, by our tests."], "caution": "Some of these results are doubtful; see the notes after them.", "structure": {"origin_choice": 2, "cell": {"a": 6.61, "c": 3.969}, "sites": [["Ta", "2c", 0.25, 0.25, 0.2747], ["As", "2a", 0.25, 0.75, 0], ["O", "2c", 0.25, 0.25, 0.7348], ["O", "8g", 0.0458, 0.7004, 0.7638]], "relaxed_in": "r²SCAN", "starting_structure": "a calculated one from the Open Quantum Materials Database"}, "values": {"net_doping_per_cm3": [1e+18, 1e+19, 1e+20, 1e+21], "seebeck_coefficient_microvolt_per_K": {"300 K": [-489, -294, -123, -38], "600 K": [-590, -392, -206, -85], "900 K": [-663, -465, -275, -130]}, "seebeck_coefficient_with_scattering_by_density_of_states_microvolt_per_K": {"300 K": [-431, -238, -78, 13], "600 K": [-522, -325, -139, 3], "900 K": [-580, -382, -190, -26]}, "seebeck_coefficient_by_axis_microvolt_per_K": {"a": {"300 K": [-490, -294, -124, -34], "600 K": [-588, -391, -204, -70], "900 K": [-652, -455, -263, -105]}, "c": {"300 K": [-481, -286, -115, -95], "600 K": [-608, -412, -238, -220], "900 K": [-773, -577, -395, -271]}}, "conductivity_over_relaxation_time_1e18_per_ohm_m_s": {"300 K": [0.038, 0.37, 3.5, 23], "600 K": [0.033, 0.33, 3.1, 21], "900 K": [0.026, 0.26, 2.5, 18]}, "conductivity_over_relaxation_time_by_axis_1e18_per_ohm_m_s": {"a": {"300 K": [0.053, 0.52, 4.9, 33], "600 K": [0.046, 0.46, 4.3, 28], "900 K": [0.036, 0.35, 3.4, 23]}, "c": {"300 K": [0.0074, 0.073, 0.65, 3.9], "600 K": [0.0063, 0.063, 0.59, 6.1], "900 K": [0.0067, 0.067, 0.68, 7.9]}}, "fermi_level_above_the_conduction_band_bottom_eV": {"300 K": [-0.08, -0.02, 0.07, 0.28], "600 K": [-0.23, -0.1, 0.03, 0.25], "900 K": [-0.4, -0.22, -0.03, 0.2]}, "conductivity_mass_in_electron_masses": {"300 K": [0.75, 0.76, 0.8, 1.2], "600 K": [0.86, 0.87, 0.91, 1.4], "900 K": [1.1, 1.1, 1.1, 1.6]}, "seebeck_mass_in_electron_masses": {"300 K": [0.97, 0.97, 1.0, 1.3], "600 K": [1.1, 1.1, 1.1, 1.5], "900 K": [1.2, 1.2, 1.3, 1.7]}, "highest_power_factor_over_relaxation_time_1e10_W_per_m_K2_s": {"300 K": 5.4, "600 K": 15, "900 K": 30}, "doping_at_that_power_factor_per_cm3": {"300 K": 9e+19, "600 K": 3e+20, "900 K": 1e+21}, "seebeck_coefficient_at_that_power_factor_microvolt_per_K": {"300 K": -130, "600 K": -127, "900 K": -130}, "gap_of_these_bands_eV": 4.13}, "ground_state": {"method": "r²SCAN", "program": "dft", "energy_above_hull_meV_per_atom": 15, "magnetic_order": "none"}, "notes_on_the_results": {"notes": ["The bands have a gap of 4.13 eV, against a gap of 4.16 eV without spin–orbit coupling.", "Within 0.3 eV of their bottom, the conduction bands have minima at Γ (one valley).", "The highest power factor is sought among the dopings of 10¹⁷ to 10²¹ per cm³ that give the coefficient the carriers' own sign, and leave the Fermi level within 0.5 eV of the gap. At 900 K it is still rising at one of those limits.", "The remaining notes are on the crystal's structure and ground state.", "The crystal lies 15 meV per atom above another structure of this formula, one from our own calculations in space group Cmc2_1."]}, "run_times": {"this_property": ["r²SCAN+SOC single point with band energies, 3 runs (14 atoms, 48 k-points): from 6 s (bands at 39 k-points) to 20 s (bands at 115 k-points) on 16 vCPUs, summing to 37 s.", "BoltzTraP2, band interpolation and Boltzmann transport (14 atoms, 17 bands, 140 irreducible k-points): 5 s on 4 vCPUs (Intel Xeon).", "BoltzTraP2, band interpolation and search for valleys (14 atoms, 17 bands, 140 irreducible k-points): 2 s on 4 vCPUs (Intel Xeon).", "Together these used 10 vCPU-minutes."]}}